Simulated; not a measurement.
{"formula": "Sm6Co2Ga", "space_group": "Immm", "property": "altermagnetism and spin splitting", "method": {"name": "r²SCAN", "program": "our DFT code", "known_error": "Its classing of a given order agreed with a second analysis for all 137 antiferromagnets in our tests, so it is as sure as the calculated order and structure."}, "notes": ["The class leaves out the moments of the 4f electrons that are held in the core, and so holds only while those have no order of their own.", "The remaining notes are on the crystal's structure and ground state.", "Sm is calculated as trivalent, with its 4f electrons held in the core, so their moment and levels are left out. Its PAW file is pslibrary's, regenerated with an added f projector that was set by agreement with VASP.", "r²SCAN puts the magnetic metals Cr, Fe and Co too low in energy beside many of their compounds, so one that has been made can seem unstable, most of all where that element is among its competing phases.", "r²SCAN can give a metal moments that are too large, or that the real one lacks, and can choose the wrong order."], "values": {"is_altermagnet_without_4f_moments": false, "largest_spin_moment_within_a_sphere_without_4f_moments_μB": 1.07}, "structure": {"cell": {"a": 9.388, "b": 9.897, "c": 10.009}, "sites": [["Sm", "8l", 0, 0.306, 0.2383], ["Sm", "8m", 0.1866, 0, 0.1718], ["Sm", "8n", 0.28, 0.3221, 0], ["Co", "4g", 0, 0.1681, 0], ["Co", "4i", 0, 0, 0.3896], ["Ga", "2b", 0, 0.5, 0.5], ["Ga", "2d", 0.5, 0, 0.5]], "relaxed_in": "r²SCAN", "starting_structure": "a calculated one from the Materials Project"}, "ground_state": {"method": "r²SCAN", "program": "our DFT code", "energy_above_hull_meV_per_atom": 25, "magnetic_order_without_4f_moments": "antiferromagnetic"}, "notes_on_the_results": {"notes": ["In the calculated order, spins are parallel out to 4.24 Å, and opposed in all of the Co1–Co2 pairs at 5.83 Å and in none at 6.33 Å. An element's sites are numbered as they come in the structure. The real crystal's pattern can be another.", "It isn't an altermagnet, since a translation takes one spin's atoms to the other's, which makes the two spins' bands the same at every k-point. None of the orders that were searched is one."]}}